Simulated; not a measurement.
{"material": "amorphous As₄₆Si₂₁Se₃₃", "family": "infrared chalcogenide glasses", "design": {"base": "As", "second": "Si", "second_percent": 21, "third": "Se", "third_percent": 33, "fourth": null, "fourth_percent": 0}, "nominal_atomic_percent": {"As": 46.0, "Se": 33.0, "Si": 21.0}, "method": "One cell of this glass, which learned potentials quenched from the melt and DFT then relaxed. One cell's values scatter about the glass's. The melts were cooled under a load, which was chosen to bring six trial glasses near their measured densities. So fast a quench leaves more disorder than a real glass has, and the composition may really crystallise or unmix. VASP then calculated the cells in r²SCAN+rVV10 at one k-point, without spin. A learned potential proposes how the ions follow a strain or a field, and directions in which it slides are pinned. That can leave one cell's modulus a fifth too high. The moduli are Voigt's averages, an upper bound. Neighbours are counted within 0.4 Å of the sum of their covalent radii but not across four-membered rings, and their means are over the atoms. The mean bond length averages each kind of bond's median. The formation energy is from the elements' crystals and molecules, with no correction. The electrons' responses are plain r²SCAN's. The spectrum is of independent electrons on a finer mesh, with the empty bands raised by HSE06's shift. Tauc's line is fitted where α is 100,000 to 400,000 per cm. The index is at 1550 nm, from that spectrum alone. The index leaves out the defects' absorption, below the Tauc gap or under 0.25 eV in r²SCAN. A nearly gapless cell's index can be a fifth from the others'.", "check_against_measurements": {"summary": "Against measurements on chalcogenide films and glasses, this method's mean error, and its root-mean-square error in a change, were: density 3% low and 4% (32 cases, and 1 with no value); Young's modulus 14% low and 20% (32 cases); index 7% high and 11% (18 cases); dielectric constant κ 4% high and 24% (8 cases, and 2 with no value); Tauc gap 22% low and 29% (27 cases). Over amorphous materials of all sorts, they were 1% high and 2% for 50 bond lengths, and 1% high and 13% for 53 coordination numbers. Between like materials the Tauc gap did no better than predicting no change. There were too few cases to judge dielectric constant κ. No formation energy or thermal conductivity was compared.", "properties": {"density": {"bar": "met", "least_change_taken_as_resolved": "10%"}, "Young's modulus": {"bar": "missed, with an error in a change of 20%, against a bar of 13% and 44% for predicting no change", "least_change_taken_as_resolved": "22%"}, "refractive index": {"bar": "missed, with an error in a change of 11%, against a bar of 3.5% and 22% for predicting no change", "least_change_taken_as_resolved": "13%"}, "mean bond length": {"bar": "missed, with an error in a change of 2.7% among films, against a bar of 2% and 22% for predicting no change", "least_change_taken_as_resolved": "4%"}, "mean coordination number": {"bar": "missed, with an error in a change of 13% (15% among films), against a bar of 10% and 69% for predicting no change", "least_change_taken_as_resolved": "17%"}}, "failed": {"Tauc gap, between like materials": "an error in a change of 29%, against a bar of 9% and 24% for predicting no change"}}, "atoms_in_the_cell": {"As": 46, "Se": 33, "Si": 21}, "density_g_per_cm3": 4.058, "youngs_modulus_gpa": 22.083, "mean_coordination": 2.88, "mean_bond_length_angstrom": 2.395, "formation_energy_ev_per_atom": -0.11, "static_dielectric_constant": 9.883, "refractive_index": 2.864, "tauc_gap_ev": 1.559, "bulk_modulus_gpa": 17.836, "shear_modulus_gpa": 8.535, "electronic_dielectric_constant": 8.087, "hse06_gap_between_levels_at_gamma_ev": 0.779, "failures": [], "structure_from_the_learned_potential": {"cubic_cell_side_angstrom": 13.961, "positions_angstrom": {"As": [[6.946, 7.8, 8.225], [5.895, 5.451, 8.348], [10.365, 7.094, 9.581], [5.429, 10.622, 12.638], [0.685, 0.283, 4.329], [6.649, 0.124, 6.003], [8.346, 4.909, 2.672], [13.162, 11.435, 1.769], [6.364, 13.646, 2.152], [0.185, 7.227, 0.38], [6.975, 12.01, 9.242], [6.404, 7.637, 2.511], [5.197, 13.027, 4.305], [4.86, 9.373, 3.239], [7.833, 1.586, 4.357], [3.937, 5.43, 2.844], [13.225, 13.862, 2.339], [1.085, 11.077, 0.123], [1.207, 0.358, 0.899], [12.054, 3.069, 12.108], [2.05, 5.852, 13.456], [8.123, 6.888, 4.15], [8.595, 10.605, 10.43], [2.507, 8.42, 10.775], [9.632, 8.622, 3.093], [1.91, 8.898, 0.936], [8.569, 6.296, 0.597], [4.62, 8.372, 5.483], [7.338, 13.637, 12.934], [8.992, 5.498, 10.982], [9.536, 13.756, 3.732], [8.152, 8.662, 1.095], [8.002, 10.295, 5.383], [6.918, 8.745, 10.532], [5.186, 10.511, 10.202], [0.941, 5.138, 11.356], [1.483, 12.634, 7.52], [3.326, 7.974, 13.053], [6.115, 9.785, 6.938], [1.699, 10.724, 10.719], [12.826, 7.391, 4.091], [7.896, 11.162, 12.768], [10.236, 1.652, 13.031], [3.561, 6.232, 8.451], [0.346, 7.29, 10.381], [13.639, 10.608, 12.123]], "Se": [[9.313, 2.661, 5.964], [6.519, 1.876, 9.729], [1.199, 8.778, 7.23], [13.543, 3.224, 6.427], [10.996, 8.339, 12.583], [10.182, 2.175, 9.126], [3.575, 2.334, 4.61], [6.164, 4.513, 6.164], [2.523, 5.388, 6.452], [2.786, 2.432, 9.001], [11.712, 2.836, 3.126], [0.017, 0.239, 12.753], [12.325, 10.448, 8.768], [5.363, 2.612, 1.236], [7.592, 11.508, 1.963], [4.314, 3.897, 11.761], [11.338, 5.965, 5.363], [11.177, 12.913, 10.918], [4.261, 13.132, 1.117], [11.222, 11.941, 0.415], [3.649, 11.575, 7.182], [1.821, 10.679, 4.108], [11.524, 7.575, 2.046], [6.581, 5.493, 13.556], [1.458, 2.784, 1.36], [0.266, 5.507, 3.449], [9.072, 7.049, 7.508], [12.935, 0.072, 7.876], [3.605, 13.924, 11.454], [9.684, 12.815, 7.64], [11.877, 5.312, 8.929], [11.905, 4.861, 13.706], [12.285, 11.384, 5.203]], "Si": [[10.27, 6.179, 12.852], [13.351, 8.249, 12.35], [6.402, 11.024, 3.835], [11.734, 13.715, 12.996], [12.678, 4.283, 4.593], [0.666, 10.596, 8.545], [8.517, 12.659, 5.666], [7.487, 13.939, 10.61], [10.855, 1.452, 4.796], [6.036, 4.802, 1.783], [5.091, 12.947, 12.95], [3.47, 3.11, 2.435], [9.73, 0.729, 10.85], [2.877, 4.495, 10.059], [2.825, 9.829, 6.012], [4.397, 1.93, 10.568], [10.725, 3.972, 10.373], [12.941, 1.107, 5.8], [4.131, 4.506, 5.085], [0.544, 12.138, 5.323], [11.814, 12.111, 7.293]]}}, "structure_relaxed_by_dft": {"cubic_cell_side_angstrom": 13.956, "positions_angstrom": {"As": [[6.706, 7.709, 8.212], [5.771, 4.607, 8.384], [10.196, 7.126, 9.523], [5.48, 10.569, 12.733], [0.648, 0.314, 4.295], [6.612, 0.152, 6.14], [8.328, 4.958, 2.698], [13.213, 11.383, 1.734], [6.39, 13.72, 2.181], [0.195, 7.204, 0.318], [6.973, 11.945, 9.31], [6.348, 7.708, 2.494], [5.253, 13.059, 4.359], [4.899, 9.495, 3.267], [7.696, 1.713, 4.507], [3.956, 5.404, 2.828], [13.175, 13.837, 2.309], [1.127, 11.068, 0.031], [1.184, 0.389, 0.919], [12.031, 3.065, 12.054], [2.037, 5.83, 13.352], [8.017, 6.942, 4.165], [8.619, 10.51, 10.423], [2.495, 8.342, 10.67], [9.601, 8.654, 3.107], [1.935, 8.892, 0.865], [8.579, 6.328, 0.599], [4.736, 8.472, 5.495], [7.413, 13.551, 12.99], [8.922, 5.473, 10.989], [9.436, 13.905, 3.809], [8.146, 8.704, 1.097], [8.111, 10.367, 5.423], [6.954, 8.647, 10.521], [5.213, 10.424, 10.307], [0.881, 5.092, 11.283], [1.464, 12.63, 7.516], [3.325, 7.954, 12.947], [6.239, 9.911, 6.97], [1.723, 10.674, 10.676], [12.876, 7.472, 3.99], [7.963, 11.099, 12.791], [10.211, 1.645, 13.017], [3.787, 6.022, 8.404], [0.304, 7.253, 10.299], [13.64, 10.605, 12.056]], "Se": [[9.28, 2.853, 5.978], [6.527, 1.79, 9.751], [1.316, 8.753, 7.254], [13.503, 3.256, 6.432], [10.995, 8.317, 12.508], [10.108, 2.17, 9.132], [3.532, 2.282, 4.566], [6.22, 4.715, 6.005], [2.543, 5.346, 6.415], [2.634, 2.287, 9.12], [11.688, 2.901, 3.146], [0.025, 0.263, 12.748], [12.345, 10.444, 8.731], [5.359, 2.567, 1.218], [7.668, 11.592, 1.972], [4.351, 3.907, 11.66], [11.468, 6.11, 5.412], [11.214, 12.91, 10.899], [4.299, 13.075, 1.201], [11.281, 11.852, 0.365], [3.7, 11.629, 7.25], [1.847, 10.715, 4.134], [11.47, 7.589, 1.999], [6.555, 5.499, 13.614], [1.439, 2.811, 1.315], [0.262, 5.534, 3.384], [8.907, 7.056, 7.501], [12.915, 0.144, 7.881], [3.621, 13.924, 11.582], [9.67, 12.801, 7.728], [11.775, 5.36, 8.894], [11.904, 4.823, 13.69], [12.25, 11.471, 5.197]], "Si": [[10.278, 6.155, 12.809], [13.355, 8.227, 12.276], [6.517, 11.078, 3.863], [11.739, 13.697, 12.987], [12.689, 4.357, 4.596], [0.684, 10.588, 8.503], [8.512, 12.735, 5.738], [7.483, 13.866, 10.659], [10.793, 1.571, 4.85], [6.035, 4.727, 1.793], [5.144, 12.908, 13.005], [3.446, 3.091, 2.416], [9.716, 0.698, 10.843], [2.834, 4.438, 9.994], [2.905, 9.889, 6.041], [4.385, 1.893, 10.561], [10.665, 3.999, 10.344], [12.895, 1.142, 5.784], [4.159, 4.452, 5.068], [0.544, 12.169, 5.322], [11.815, 12.157, 7.316]]}}, "run_times": ["melt and quench on a learned NEP in LAMMPS, and an anneal on PET-MAD-S 1.6, 6 runs (100 atoms): 1,074 to 1,127 s each on 4 vCPUs (AMD EPYC).", "r²SCAN+rVV10 relaxation in VASP, 6 runs (100 atoms): 412 to 1,385 s each on 16 vCPUs (AMD EPYC, Intel Xeon).", "r²SCAN response to a field in VASP, 3 runs (100 atoms): 1,486 to 1,634 s each on 16 vCPUs (AMD EPYC).", "r²SCAN+rVV10 force constants in VASP, 3 runs (100 atoms): 482 to 1,455 s each on 16 vCPUs (AMD EPYC, Intel Xeon).", "r²SCAN+rVV10 elastic constants in VASP, 6 runs (100 atoms): 608 to 1,272 s each on 16 vCPUs (AMD EPYC, Intel Xeon).", "HSE06 levels in VASP, 4 runs (100 atoms): 117 to 219 s each on 16 vCPUs (AMD EPYC, Intel Xeon).", "r²SCAN optical spectrum in VASP, 4 runs (100 atoms): 376 to 679 s each on 16 vCPUs (AMD EPYC, Intel Xeon).", "r²SCAN response to a field in VASP, with no result: 5,799 s on 16 vCPUs (AMD EPYC)."]}